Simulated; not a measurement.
{"formula": "Cu2MnSiSe4", "space_group": "Pmn2_1", "property": "altermagnetism and spin splitting", "method": {"name": "r²SCAN", "program": "dft", "known_error": "Its classing of a given order agreed with a second analysis for all 137 antiferromagnets in our tests, so it is as sure as the calculated order and structure."}, "notes": ["In the calculated order, spins are opposed in half of the Mn–Mn pairs at 5.53 Å and in all at 6.50 Å. The real crystal's pattern can be another.", "The remaining notes are on the crystal's structure and ground state.", "r²SCAN can choose the wrong magnetic order, or give one to a crystal that really has none."], "caution": "The crystal's structure or ground state is in some doubt; see the notes after the results.", "values": {"is_altermagnet": false, "largest_spin_moment_within_a_sphere_μB": 4.27, "best_other_order_less_best_altermagnet_meV_per_magnetic_atom": -4.8}, "structure": {"cell": {"a": 7.906, "b": 6.755, "c": 6.498}, "sites": [["Cu", "4b", 0.2521, 0.1765, 0], ["Mn", "2a", 0, 0.6544, 0.0099], ["Si", "2a", 0, 0.3257, 0.5094], ["Se", "2a", 0, 0.3085, 0.1552], ["Se", "2a", 0, 0.6488, 0.6181], ["Se", "4b", 0.2343, 0.161, 0.6314]], "relaxed_in": "r²SCAN", "starting_structure": "a calculated one from the Materials Project"}, "ground_state": {"method": "r²SCAN", "program": "dft", "energy_above_hull_meV_per_atom": 3, "magnetic_order": "antiferromagnetic"}, "notes_on_the_results": {"notes": ["It isn't an altermagnet, since a translation takes one spin's atoms to the other's, which makes the two spins' bands the same at every k-point. Of the orders that were searched, the best altermagnet lies 4.8 meV per Mn higher. That compares the best order of each sort on the structure and k-points of the search's rougher runs, and so leaves out what each gains by relaxing.", "The remaining notes are on the crystal's structure and ground state.", "Without a U, the gap in r²SCAN of a compound with moments on an open d shell can be several times too narrow."]}}